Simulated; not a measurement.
{"reaction": "[BaH2]2 → 2 BaH2", "what": "Splitting the dimer of barium dihydride, in the gas", "about": "Each species is calculated as one uncharged molecule in vacuum, in its lowest form found, whatever its form in a real solid, liquid or vapour. Molecules are chosen to fill series, and some have never been made.", "series": ["Splitting the dimer of MH2, in the gas", "Splitting the dimer of BaZ2, in the gas"], "method": {"program": "The DFT code, in Gaussian basis sets, with all electrons and scalar relativity (X2C).", "structures": "Shapes, conformers and spins were searched with the learned potential OrbMol-v2. The lowest few of each spin were then relaxed in PBE0-D3(BJ), which also gave the harmonic vibrations. That used x2c-TZVPPall on C and H, and the energies' basis on other atoms.", "energies": "Single points on those structures, each with a search for lower electronic states, in x2c-TZVPPall (quadruple zeta from K on) with added diffuse functions, and with no counterpoise correction. Open shells are unrestricted, and so is a singlet where that lowers it. Each species has the spin that is lowest in ωB97M-V, which is the main method. ωB97M(2) is a double hybrid.", "CCSD(T)": "On restricted Hartree–Fock orbitals, in x2c-TZVPPall, plus MP2's change on going to x2c-QZVPPall with added diffuse functions. Hf to Hg instead have cc-pwCVTZ-PP and cc-pwCVQZ-PP, with core potentials. The valence is correlated, with any shells just under it, and the rest is frozen. It isn't extrapolated to a complete basis.", "thermal_terms": "An ideal gas at 1 bar, of rigid rotors with PBE0-D3(BJ)'s unscaled harmonic vibrations. The entropy of modes under about 100 cm⁻¹ is damped by Grimme's formula. Only one conformer counts, so entropies and free energies of floppy molecules are rough. All the methods share these terms, and the spin–orbit shift.", "charges_and_bond_orders": "Intrinsic charges and spin populations come from the DFT code's own form of intrinsic atomic orbitals, and bond orders are Wiberg–Mayer indices in similar orbitals.", "spin_orbit_coupling": "Its shift is that of self-consistent two-component PBE0, in a triple-zeta basis with spin–orbit core potentials on heavy atoms. A light degenerate radical has its first-order lowering instead, and a free F, Cl or Br atom has its hydride's shift plus that lowering (an atom's from the DFT code's built-in PBE atom)."}, "check_against_measurements": "This reaction counts as unchecked, as the check had too few cases like it. On 20 measured enthalpies of splitting dimers (halides of Li, Na, K, Al, Ga, In, Sn and Fe, and Al2Me6), ωB97M-V is off by a mean of 5 kJ/mol (3.1%), and passes the marks that were set beforehand.", "check_of_the_search": "Of 139 random reactions that were searched again, with 2.5 times the effort and other random starts, 0 of 263 species and 2 of 32 saddles came out over 4 kJ/mol lower. The largest fall in a barrier was 41 kJ/mol (13%). The reaction enthalpies moved by a mean of 0.1 kJ/mol (0.04%). That leaves out 1 whose repeat hadn't ended.", "products_less_reactants": {"enthalpy_at_298_K_kJ_per_mol": {"ωB97M-V": 228.1, "PBE0-D3(BJ)": 235.5, "r²SCAN-D4": 238.7, "ωB97M(2)": 233.8, "CCSD(T)": 231.4}, "agreement": "The 5 values agree on its sign. They span 11 kJ/mol, or 5% of ωB97M-V's.", "its_parts_kJ_per_mol": {"ωB97M-V electronic energy": 240.8, "spin–orbit shift": 0.1, "PBE0-D3(BJ) zero-point energy": -20.2, "heating to 298 K": 7.4}, "PBE0-D3(BJ)_entropy_at_298_K_J_per_mol_K": 182, "ωB97M-V_Gibbs_energy_at_1_bar_kJ_per_mol": {"298 K": 174, "500 K": 137, "700 K": 100}, "D3(BJ)_dispersion's_part_of_PBE0's_value_kJ_per_mol": 6.0}, "ceilings_on_the_rate": {"method": "A rough ceiling, as no path was searched: the equilibrium constant, times the rate at which the two products would rejoin if every collision of hard spheres 5 Å across did so, and at most kT/h. A barrier to rejoining, a change of spin or the need to line up makes the real rate lower, perhaps by powers of ten. It's the forward rate alone, in the high-pressure limit, so a small molecule at a reactor's pressure can be far slower, and a surface far faster. The rates aren't checked against measurements, and an error of 10 kJ/mol changes one 8-fold at 300 °C. The methods share their entropies, whose error can be tenfold too, and isn't in the spread.", "200 °C": {"log10_of_the_rate_per_s": {"ωB97M-V": -6.3, "PBE0-D3(BJ)": -7.1, "r²SCAN-D4": -7.4, "ωB97M(2)": -6.9, "CCSD(T)": -6.6}, "spread_across_methods_in_powers_of_ten": 1.2, "in_ωB97M-V": {"set_by": "the products' parting", "ΔH_kJ_per_mol": 228, "log10_of_the_prefactor_of_exp(−ΔH/RT)_per_s": 18.9}}, "300 °C": {"log10_of_the_rate_per_s": {"ωB97M-V": -1.9, "PBE0-D3(BJ)": -2.6, "r²SCAN-D4": -2.9, "ωB97M(2)": -2.4, "CCSD(T)": -2.2}, "spread_across_methods_in_powers_of_ten": 1.0, "in_ωB97M-V": {"set_by": "the products' parting", "ΔH_kJ_per_mol": 228, "log10_of_the_prefactor_of_exp(−ΔH/RT)_per_s": 18.8}}, "400 °C": {"log10_of_the_rate_per_s": {"ωB97M-V": 1.1, "PBE0-D3(BJ)": 0.5, "r²SCAN-D4": 0.3, "ωB97M(2)": 0.7, "CCSD(T)": 0.9}, "spread_across_methods_in_powers_of_ten": 0.8, "in_ωB97M-V": {"set_by": "the products' parting", "ΔH_kJ_per_mol": 227, "log10_of_the_prefactor_of_exp(−ΔH/RT)_per_s": 18.7}}}, "species": [{"species": "[BaH2]2", "name": "barium dihydride dimer", "formula": "H4Ba2", "spin": "singlet", "starts_relaxed": {"by the learned potential": 56, "by DFT, until clearly higher": 7}, "in_PBE0-D3(BJ)": {"bonds_to_the_centre": [{"ligand": "H", "count": 4, "binds": "bridging", "distances_Å": {"Ba–H": [2.412, 2.413]}, "sum_of_those_bonds'_orders": 0.5, "ligand's_intrinsic_charge_e": -0.84}], "angles_degrees": {"H–Ba–H": [64, 98]}, "distance_between_the_centres_Å": 3.176, "bond_order_between_the_centres": 0.14, "centre's_charge_e": {"intrinsic": 1.69, "Bader": 1.34}, "dipole_moment_D": 0.01, "highest_filled_level_eV": -4.78, "orbital_gap_eV": 3.97, "zero_point_energy_kJ_per_mol": 52.2, "entropy_at_298_K_J_per_mol_K": 299, "strongest_harmonic_infrared_bands_[cm⁻¹,km/mol]": [[578, 280], [869, 2887], [975, 1442]], "atoms_Å": "Ba 0.000 0.000 0.000; H 1.353 0.665 -1.885; H -0.570 -1.025 -2.110; Ba 1.742 -1.711 -2.032; H 0.389 -2.377 -0.147; H 2.312 -0.688 0.078"}}, {"species": "BaH2", "name": "barium dihydride", "formula": "H2Ba", "spin": "singlet", "starts_relaxed": {"by the learned potential": 8, "by DFT, until clearly higher": 3}, "in_PBE0-D3(BJ)": {"bonds_to_the_centre": [{"ligand": "H", "count": 2, "distances_Å": {"Ba–H": 2.257}, "bond_order": 0.53, "relaxed_force_constant_N_per_m": 76, "ligand's_intrinsic_charge_e": -0.8}], "angles_degrees": {"H–Ba–H": [114]}, "centre's_charge_e": {"intrinsic": 1.6, "Bader": 1.44}, "dipole_moment_D": 6.94, "highest_filled_level_eV": -5.22, "orbital_gap_eV": 3.81, "zero_point_energy_kJ_per_mol": 16.0, "entropy_at_298_K_J_per_mol_K": 240, "strongest_harmonic_infrared_bands_[cm⁻¹,km/mol]": [[386, 197], [1115, 1288], [1173, 384]], "atoms_Å": "Ba 0.000 0.000 0.000; H 2.211 0.266 -0.371; H -1.313 0.645 -1.720"}}], "notes_on_the_results": {"remarks": ["The dimer is bridged by 4 H."]}, "run_times": ["search over shapes, conformers and spins, with the learned potential OrbMol-v2, 2 runs (3 to 6 atoms): 10 to 34 s each on 4 vCPUs (AMD EPYC).", "PBE0-D3(BJ) relaxations and vibrations, in the DFT code, 2 runs (3 to 6 atoms): 35 to 449 s each on 4 vCPUs (AMD EPYC).", "single points in four functionals, with PBE0's charges and bond orders, in the DFT code, 2 runs (3 to 6 atoms): 22 to 93 s each on 4 vCPUs (AMD EPYC).", "PBE0 single points without and with spin–orbit coupling, in the DFT code, 2 runs (3 to 6 atoms): 3 to 6 s each on 4 vCPUs (AMD EPYC).", "CCSD(T) in a triple-zeta basis, and MP2 in a quadruple-zeta one, in the DFT code (6 atoms): 34 s on 16 vCPUs (AMD EPYC).", "CCSD(T) in a triple-zeta basis, and MP2 in a quadruple-zeta one, in the DFT code (3 atoms): 4 s on 4 vCPUs (AMD EPYC)."]}